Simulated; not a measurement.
{"material": "amorphous Sn₃₇Ga₃₅In₂₈ oxide", "nominal_atomic_percent": {"Ga": 13.04, "In": 10.43, "O": 62.76, "Sn": 13.78}, "how_its_cells_were_made": "The learned potential PET-MAD-S 1.6 cooled 6 melts of about 102 atoms (starting temperature 3400 to 4000 K) at 75 to 89 K/ps, with its pressure corrected to DFT's, to 45% of their starting temperature, and then to 300 K in a few ps. VASP, in r²SCAN+rVV10 without spin, then relaxed each glass's atoms and volume at 0 K. Springs kept the hot anions from pairing. So fast a quench leaves more disorder than a real glass has, and the composition may really crystallise or unmix.", "cell": "Number 6 of 6. One cell's values scatter about the glass's.", "atoms_in_the_cell": {"Ga": 13, "In": 11, "O": 64, "Sn": 14}, "structure": {"method": "A learned potential's quench, last relaxed in r²SCAN+rVV10 by our DFT code.", "cubic_cell_side_angstrom": 10.962, "positions_angstrom": {"Ga": [[4.68, 7.67, 9.63], [10.41, 5.33, 0.24], [9.45, 0.17, 6.8], [0.45, 2.78, 10.33], [3.8, 6.02, 7.33], [3.88, 7.62, 1.59], [2.95, 0.97, 0.08], [6.82, 8.39, 1.15], [5.12, 8.79, 3.8], [10.2, 3.85, 3.57], [2.7, 10.79, 3.28], [7.6, 2.27, 6.98], [5.43, 0.55, 8.93]], "In": [[0.01, 8.62, 8.11], [6.17, 5.52, 0.25], [3.58, 5.75, 4.29], [7.39, 8.66, 8.3], [8.58, 0.3, 10.0], [6.76, 5.6, 6.14], [8.77, 8.44, 4.95], [1.19, 9.04, 5.2], [4.97, 2.73, 4.23], [2.04, 0.29, 7.84], [10.19, 10.54, 2.72]], "O": [[9.77, 4.33, 1.76], [2.13, 1.75, 6.41], [0.74, 2.2, 8.64], [8.69, 1.19, 8.12], [4.85, 3.74, 10.75], [4.73, 1.0, 10.67], [5.28, 8.4, 8.07], [4.19, 3.22, 2.15], [2.1, 8.09, 1.97], [3.63, 8.51, 10.84], [2.71, 10.71, 1.47], [2.04, 10.81, 9.88], [6.33, 7.6, 10.48], [3.28, 3.83, 4.96], [10.49, 5.62, 4.13], [3.35, 1.36, 3.94], [10.59, 8.47, 3.7], [7.77, 6.66, 4.6], [6.16, 1.51, 2.85], [7.81, 6.75, 7.59], [4.19, 10.91, 7.68], [8.36, 9.31, 0.95], [8.43, 10.25, 3.87], [10.58, 6.85, 1.33], [6.49, 1.87, 5.47], [0.72, 8.1, 9.96], [9.58, 3.89, 10.15], [10.67, 7.74, 6.29], [5.09, 4.69, 6.96], [8.41, 3.65, 4.0], [2.1, 5.29, 2.59], [3.33, 3.1, 8.61], [5.92, 9.29, 5.33], [0.6, 3.77, 5.79], [9.31, 9.28, 9.31], [0.96, 10.81, 3.98], [4.16, 5.95, 0.84], [1.12, 4.63, 10.78], [1.74, 6.9, 4.76], [0.18, 10.46, 7.08], [7.99, 4.07, 7.03], [2.32, 9.1, 7.01], [6.77, 10.36, 9.35], [5.81, 4.77, 4.26], [10.93, 9.77, 0.94], [6.12, 2.13, 8.26], [4.6, 7.12, 3.23], [6.9, 4.74, 9.45], [2.04, 2.47, 0.44], [5.37, 9.11, 1.98], [9.1, 1.44, 2.48], [3.4, 9.47, 4.4], [7.36, 1.71, 0.09], [7.23, 6.61, 1.77], [4.26, 7.09, 5.96], [7.07, 3.92, 1.5], [2.07, 5.45, 7.16], [10.52, 5.37, 7.81], [8.52, 9.52, 6.7], [9.24, 6.48, 10.19], [4.18, 6.0, 9.1], [10.15, 1.48, 0.01], [9.09, 1.5, 5.6], [0.52, 2.64, 3.2]], "Sn": [[7.44, 5.21, 3.17], [8.84, 2.77, 0.91], [0.34, 5.81, 6.03], [1.8, 9.27, 0.27], [2.9, 4.31, 0.96], [1.74, 3.46, 7.51], [4.3, 9.17, 6.51], [7.83, 1.28, 4.04], [5.67, 2.32, 1.06], [1.82, 2.48, 4.6], [5.17, 3.83, 8.76], [8.71, 5.17, 8.62], [9.82, 8.26, 0.07], [0.76, 6.84, 2.95]]}}, "density": {"method": "The volume that VASP's r²SCAN+rVV10 gave after the learned potential's quench.", "known_error": "It was 4% from the measured density (root mean square) in 45 oxide glasses and dense films.", "g_per_cm3": 6.12}, "thermal_conductivity": {"method": "Calculated by the harmonic theory of Allen and Feldman, in r²SCAN+rVV10 without spin, by our plane-wave PAW DFT code. That relaxed the cell's atoms again at its volume, to 0.003 eV/Å, and found its force constants by perturbation theory, at 500 eV and Γ. They were interpolated to 4×4×4 wavevectors, with the long-ranged forces of the Born charges. A mode's diffusivity sums its couplings to the others by the heat flux, and we gave that sum's delta function a Gaussian's standard deviation of 1 meV, which is four spacings of the lower half of the modes. The modes have Bose–Einstein statistics, and the structure is frozen at every temperature. Anharmonicity, the long free paths of sound waves, any electrons' heat and a film's interfaces are left out.", "known_error": "It usually reads low, and it failed its check on films. For about 55 bulk oxide glasses at room temperature, it gave a median 0.8 of the measured value, and 0.65 to 1.1 for eight in ten. About a quarter of those were measured as diffusivities, which we multiplied by our own heat capacities. For 19 oxide and nitride films the median was 0.8 too, but that range was 0.5 to 1.6, and it predicted the changes between one laboratory's films no better than assuming none. In–Zn and In–Ga–Zn oxides read 0.45 to 0.75, and no oxide of Hf or Zr could be checked. Other temperatures are nearly unchecked, and the cold values can be much lower still, as Si₃N₄'s was at 100 K.", "cautions": ["Some of these results are doubtful; see the notes after them."], "at_300_k_w_per_m_k": 0.746, "along_x_y_and_z_at_300_k_w_per_m_k": [0.732, 0.707, 0.799], "by_temperature_w_per_m_k": {"100 K": 0.414, "150 K": 0.545, "200 K": 0.636, "250 K": 0.7, "300 K": 0.746, "400 K": 0.803, "500 K": 0.834, "600 K": 0.853}, "notes_on_the_results": {"cautions": ["In this cell, some interpolated modes away from Γ are imaginary, and are left out."]}}, "dielectric_response": {"method": "Perturbation theory in r²SCAN+rVV10 by our DFT code, on a shifted 2×2×2 mesh, with the ions' part from the harmonic modes at Γ. One soft mode can dominate that part in a cell.", "known_error": "These weren't themselves checked against measurements. In 356 oxide cells both constants were a median 2% above those of a method in VASP, whose static constant erred by about 25% against measured oxides. That one was 1.6 to 1.8 times too high for five of nine films with much La or Zr, and only 0.4 to 0.6 of the four highest measured constants, those of Nb₂O₅, SrTa₂O₆, LaLuO₃ and a bismuth borate.", "electronic_dielectric_constant": 3.99, "static_dielectric_constant": 14.5, "mean_born_charges_e": {"Ga": 2.89, "In": 3.33, "O": -2.03, "Sn": 3.99}}, "run_times": ["r²SCAN+rVV10 relaxation, perturbation theory with a field and Allen–Feldman sums in our DFT code (102 atoms): 708 s on 16 vCPUs (AMD EPYC)."]}